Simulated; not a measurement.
{"formula": "La3In5", "space_group": "Cmcm", "property": "relaxed structure and formation energy", "method": {"name": "r²SCAN", "program": "dft", "known_error": "On alloys and other crystals with few anions or none in our tests, it missed measured formation enthalpies by 0.05 eV per atom and volumes by 1.5% on average. Its competing phases and elements may have used one too. Put on one zero, their energies agreed within 0.13 meV per atom in nine of ten, but about one magnetic run in fifty ended in another state."}, "notes": ["A learned potential took the relaxation's first steps, and DFT finished it. No distortion of lower symmetry was looked for, except any that an order of spins or orbitals brings, so the crystal may be unstable against one.", "The hull is built from a list of measured and predicted phases of these elements, in the same method. Most of those were relaxed by a learned potential and then loosely by DFT, which in a few left the potential's cell as it was.", "The states at the Fermi level are averaged over about 0.1 eV.", "A label such as La1 counts that element's sites, in the structure's order.", "The formation energy is relative to double hcp La and tetragonal In.", "Our list of phases has no other structure of this formula, so none was compared."], "structure": {"cell": {"a": 10.422, "b": 8.487, "c": 10.71}, "sites": [["La", "4c", 0, 0.1369, 0.25], ["La", "8e", 0.2968, 0, 0], ["In", "4c", 0, 0.5195, 0.25], ["In", "8f", 0, 0.1919, 0.5538], ["In", "8g", 0.2069, 0.7896, 0.25]], "relaxed_in": "r²SCAN", "before_relaxation": {"source": "a calculated one from the Open Quantum Materials Database", "space_group": "Cmcm", "cell": {"a": 10.397, "b": 8.447, "c": 10.686}, "sites": [["La", "4c", 0, 0.1325, 0.25], ["La", "8e", 0.2959, 0, 0], ["In", "4c", 0, 0.5149, 0.25], ["In", "8f", 0, 0.1923, 0.5519], ["In", "8g", 0.2095, 0.7881, 0.25]]}}, "values": {"formation_energy_eV_per_atom": -0.686, "energy_above_hull_meV_per_atom": 0, "cohesive_energy_eV_per_atom": 3.66, "band_gap_eV": 0.0, "states_at_fermi_level_per_eV_per_atom": 0.63, "unenhanced_sommerfeld_coefficient_mJ_per_K2_per_mol_of_atoms": 1.48, "density_g_per_cm3": 6.95, "volume_Å3_per_atom": 29.6, "magnetic_order": "none", "dimensions_of_bonding": 3, "is_polar": false, "nearest_neighbours_Å": {"In–In": 3.02, "La–In": 3.25}, "neighbours": {"La1": "9 In at 3.25 to 3.65 Å", "La2": "10 In at 3.35 to 3.64 Å", "In1": "6 In (2 at 3.15, 2 at 3.23 and 2 at 3.62 Å) and 5 La (1 at 3.25 and 4 at 3.42 Å)", "In2": "4 In (2 at 3.02, 1 at 3.23 and 1 at 3.45 Å) and 6 La at 3.29 to 3.54 Å", "In3": "4 In (2 at 3.02, 1 at 3.15 and 1 at 3.62 Å) and 6 La at 3.32 to 3.65 Å"}, "lowest_mixture_of_other_formulas": [{"formula": "LaIn2", "space_group": "Imma", "share_of_atoms": 0.75, "formation_energy_eV_per_atom": -0.67, "structure_is_from": "the Materials Project"}, {"formula": "LaIn", "space_group": "I4/mmm", "share_of_atoms": 0.25, "formation_energy_eV_per_atom": -0.66, "structure_is_from": "our own calculations"}], "energy_above_that_mixture_meV_per_atom": -19}, "notes_on_the_results": {"notes": ["The relaxed crystal is itself among the listed phases, one built by analogy with a form of Pr₃In₅.", "No lower state came from starting with parallel or opposed spins."]}, "run_times": {"relaxation_and_ground_state": ["r²SCAN single point, 2 runs (16 atoms): 19 s (96 k-points, light settings) and 51 s (32 k-points, spin-polarised) on 4 vCPUs (AMD EPYC).", "r²SCAN single point, 9 runs: from 13 s to 35 s (both of those: 16 atoms, 96 k-points, spin-polarised, light settings) on 16 vCPUs (AMD EPYC), summing to 3.1 min.", "r²SCAN relaxation (16 atoms, 96 k-points, 5 steps): 20 s on 16 vCPUs (AMD EPYC).", "r²SCAN single point with band energies (16 atoms, 96 k-points, bands at 109 k-points): 26 s on 16 vCPUs (AMD EPYC).", "Together these used 67 vCPU-minutes."]}}